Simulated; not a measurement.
{"formula": "Rb2LiPuBr6", "space_group": "P2_1/c", "property": "electric field gradients and quadrupole couplings", "method": {"name": "r²SCAN+U (U = 1 eV on Pu)", "program": "dft", "known_error": "In our tests on 74 crystals, none a known magnet or with a U, 83 quadrupole couplings lay typically 10% from the measured ones, but small ones can be far off, and in four salts with nearly degenerate d orbitals Fe's Mössbauer splittings were mostly 1.6 to 3 times too large."}, "notes": ["The gradients are for atoms at rest. Vzz is the tensor's principal value of largest size. A coupling is the size of eQVzz/h, for the isotope's tabulated quadrupole moment Q (Stone, IAEA, INDC(NDS)-0833, 2021). A site's number counts its element's sites in the structure's order.", "Spin–orbit coupling is left out, which can move the gradients at and beside Pu. In our tests it moved some heavy elements' by next to nothing, and Bi's in Bi₂Se₃ by over half.", "The gradients are those of the magnetic state, whose order, uneven filling of the orbitals or slight distortion can give a site a gradient or an asymmetry that the structure's symmetry forbids. Where it makes a site's atoms differ, the largest is given. An NQR line leaves out the hyperfine field of that order, which would split it.", "The remaining notes are on the crystal's structure and ground state.", "With spin–orbit coupling a gap in r²SCAN+U is usually too narrow, so it needn't be nearer the real one than the gap without.", "r²SCAN+U can choose the wrong magnetic order, or give one to a crystal that really has none."], "caution": "Some of these results are doubtful; see the notes after them.", "structure": {"cell": {"a": 7.714, "b": 7.932, "c": 13.455, "beta": 124.74}, "sites": [["Rb", "4e", 0.2329, 0.0567, 0.749], ["Li", "2a", 0, 0, 0], ["Pu", "2d", 0.5, 0, 0.5], ["Br", "4e", 0.1649, 0.2091, 0.4641], ["Br", "4e", 0.2592, 0.7029, 0.4666], ["Br", "4e", 0.3106, 0.009, 0.2432]], "relaxed_in": "r²SCAN+U (U = 1 eV on Pu)", "starting_structure": "a calculated one from the Alexandria database"}, "values": {"sites": {"Rb": {"Vzz_1e21_V_per_m2": 1.2, "asymmetry": 0.86, "isotope": "87Rb", "quadrupole_coupling_size_MHz": 3.86, "highest_NQR_line_MHz": 2.15}, "Li": {"Vzz_1e21_V_per_m2": -0.019, "asymmetry": 0.37, "isotope": "7Li", "quadrupole_coupling_size_MHz": 0.018, "highest_NQR_line_MHz": 0.009}, "Pu": {"Vzz_1e21_V_per_m2": null}, "Br1": {"Vzz_1e21_V_per_m2": 9.61, "asymmetry": 0.16, "Vzz_axis": "towards a neighbouring Pu", "isotope": "79Br", "quadrupole_coupling_size_MHz": 71.7, "highest_NQR_line_MHz": 36.0}, "Br2": {"Vzz_1e21_V_per_m2": 9.98, "asymmetry": 0.18, "Vzz_axis": "towards a neighbouring Pu", "isotope": "79Br", "quadrupole_coupling_size_MHz": 74.5, "highest_NQR_line_MHz": 37.4}, "Br3": {"Vzz_1e21_V_per_m2": 7.74, "asymmetry": 0.21, "Vzz_axis": "towards a neighbouring Pu", "isotope": "79Br", "quadrupole_coupling_size_MHz": 57.8, "highest_NQR_line_MHz": 29.1}}}, "ground_state": {"method": "r²SCAN+U", "program": "dft", "energy_above_hull_meV_per_atom": 18, "magnetic_order": "ferromagnetic", "kind_of_order_is_decided_in_this_method": false}, "notes_on_the_results": {"notes": ["In 10²¹ V/m², Vzz comes out as +4.86 (asymmetry 0.45) at Pu. That isn't given as a value, since the f shell may be partly filled, and this calculation can't be relied on for which of its orbitals are filled.", "By Löwdin's projections, Br1's p orbital along the axis of Vzz holds 1.78 electrons, and the two across it 1.88 each on average; Br2's p orbital along the axis of Vzz holds 1.78 electrons, and the two across it 1.88 each on average; Br3's p orbital along the axis of Vzz holds 1.80 electrons, and the two across it 1.87 each on average. These counts move charge from anions to cations, so they compare only between sites with like neighbours, and to about 0.03 electron. In our tests an imbalance of under 0.2 electron followed the gradient poorly.", "Where the asymmetry is near 1, Vzz's sign and axis say little.", "The remaining notes are on the crystal's structure and ground state.", "The ground state's moments on plutonium are the spins alone, without the orbital moments that spin–orbit coupling brings. The real moments on plutonium, and their order, may be quite different, or they may vanish.", "The magnetic order is undecided, since the lowest states are too close to rank with confidence. The spins lie 7.7 Å or more apart and hardly couple, so they would be paramagnetic at all but the lowest temperatures.", "The electrons with a U may settle in several states, and this is the lowest that a search found in this cell."]}, "run_times": {"this_property": ["r²SCAN+U single point with electric field gradients (20 atoms, 72 k-points, spin-polarised): 88 s on 16 vCPUs (Intel Xeon).", "r²SCAN+U single point (20 atoms, 72 k-points, spin-polarised): 1.7 min on 16 vCPUs (Intel Xeon).", "Together these used 51 vCPU-minutes."]}}